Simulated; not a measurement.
{"formula": "Rb3NpPu3S8", "space_group": "R-3m", "property": "orbital make-up of the electronic states", "method": {"name": "r²SCAN+rVV10, with Löwdin's projections of the states", "program": "our DFT code", "known_error": "In our tests on 61 crystals, our DFT code and VASP agreed within 0.05 eV on a centre and 1 point on a share nine times in ten, but another choice of orbitals often changes a share by 10 to 60% of itself, and typically moves a centre by 0.1 eV, or by 0.3 for an early metal's d and 0.7 for a metal's p."}, "notes": ["Our DFT code projects the states on free atoms' orbitals, made orthogonal by Löwdin's method, and our own script averages over energy, so counts and shares are approximate.", "A shell's centre is the mean energy of the middle 80% of its filled states, over all its element's atoms, and its marks are the means around their 10% and 90% points. Its count includes its share of the bonds, so a formally empty shell has one too.", "Energies are from the valence-band top, and states are counted down to −12 eV, or −17 for Rb 4p, Np 6d, Pu 6d and S 3p. A shell may have gaps between its marks, so its centre is a mean and needn't be a level. Weight in a distant band can pull a mark far out, and the centre too.", "In reality the 5f states of Np and Pu are much changed by spin–orbit coupling and by correlation, which are left out, so their figures are only a rough guide.", "The shares of the highest filled and the lowest empty state are means over any states that are degenerate with them. Those within 0.3 eV can differ, since a flatter band nearby can outweigh that state.", "The rest of the states lies in shells that aren't named, such as most elements' outer s, or in no orbital, as between the atoms. Most metals' empty p shells aren't projected on, so their neighbours' counts and shares take in part of that weight.", "The d shells of Np and Pu are wide enough to take in part of the neighbours' states, so their weight in the filled states can be too high.", "These states are calculated without spin–orbit coupling, which would split Rb 4p.", "The remaining notes are on the crystal's structure and ground state.", "A partly filled 5f shell has several states in r²SCAN, and a calculation can end in one that is up to 0.1 eV per atom above the lowest, with another gap and another ranking of the magnetic orders.", "The ground state's moments on neptunium and plutonium are the spins alone, without the orbital moments that spin–orbit coupling brings. The real moments on neptunium and plutonium, and their order, may be quite different, or they may vanish.", "r²SCAN puts the filled 5f levels of neptunium and plutonium too high and the empty ones too low, so the real gap may be much wider than r²SCAN's.", "With spin–orbit coupling a gap in r²SCAN+rVV10 is usually too narrow, so it needn't be nearer the real one than the gap without.", "r²SCAN+rVV10 can choose the wrong magnetic order, or give one to a crystal that really has none."], "caution": "The crystal's structure or ground state is in some doubt; see the notes after the results.", "structure": {"cell": {"a": 8.229, "c": 22.963}, "sites": [["Rb", "9d", 0.5, 0, 0.5], ["Np", "3a", 0, 0, 0], ["Pu", "9e", 0.5, 0, 0], ["S", "6c", 0, 0, 0.269], ["S", "18h", 0.1617, 0.8383, 0.0627]], "relaxed_in": "r²SCAN+rVV10", "starting_structure": "a calculated one from the Alexandria database"}, "values": {"filled_shells": {"Rb 4p": {"electrons_per_atom": 6.0, "centre_eV": -11.44, "lower_mark_eV": -12.0, "upper_mark_eV": -11.2}, "Np 6d": {"electrons_per_atom": 2.3, "centre_eV": null, "lower_mark_eV": null, "upper_mark_eV": -2.5}, "Np 5f": {"electrons_per_atom": 3.9, "centre_eV": -1.43, "lower_mark_eV": -2.7, "upper_mark_eV": -0.9}, "Pu 6d": {"electrons_per_atom": 2.0, "centre_eV": null, "lower_mark_eV": null, "upper_mark_eV": -2.4}, "Pu 5f": {"electrons_per_atom": 5.3, "centre_eV": -0.7, "lower_mark_eV": -2.2, "upper_mark_eV": -0.2}, "S 3p": {"electrons_per_atom": 4.7, "centre_eV": -2.83, "lower_mark_eV": -3.9, "upper_mark_eV": -2.0}}, "shares_within_0.3_eV_of_the_valence_band_top_percent": {"Pu 5f": 93, "S 3p": 4, "Np 5f": 2, "Pu 6d": 1, "the rest": 1}, "shares_within_0.3_eV_of_the_conduction_band_bottom_percent": {"Np 5f": 56, "Pu 5f": 31, "Pu 6d": 5, "S 3p": 5, "Np 6d": 1, "the rest": 2}, "shares_of_the_highest_filled_state_percent": {"Pu 5f": 68, "S 3p": 24, "Np 5f": 6, "the rest": 1}, "shares_of_the_lowest_empty_state_percent": {"Np 5f": 72, "Pu 5f": 17, "Pu 6d": 8, "S 3p": 2, "the rest": 2}, "other_spins_edge_below_the_valence_band_top_eV": 1.85, "other_spins_edge_above_the_conduction_band_bottom_eV": 0.9, "top_and_bottom_have_opposite_spins": false}, "ground_state": {"method": "r²SCAN+rVV10", "program": "our DFT code", "energy_above_hull_meV_per_atom": 0, "magnetic_order": "ferromagnetic", "kind_of_order_is_decided_in_this_method": false}, "notes_on_the_results": {"notes": ["Part of Np 6d lies far down, among the s bands, which pull its lower mark down to −12.7 eV, and can pull its centre too, which comes out at −4.74 eV, so neither is given as a value.", "Part of Pu 6d lies far down, among the s bands, which pull its lower mark down to −12.7 eV, and can pull its centre too, which comes out at −4.92 eV, so neither is given as a value.", "The highest energy at which Rb 4p holds most of the states is −11.03 eV, and the next band begins 6.35 eV above that.", "The remaining notes are on the crystal's structure and ground state.", "The magnetic order is undecided, since the lowest states are too close to rank with confidence."]}, "run_times": {"this_property": ["Our DFT code, r²SCAN+rVV10 single point with density of states, 2 runs (15 atoms, 8×8×8 k-mesh for the density of states, spin-polarised): 2.4 min (6×6×6 k-mesh) and 5.0 min (5×5×5 k-mesh) on 16 vCPUs (Intel Xeon)."]}}